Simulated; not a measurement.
{"material": "amorphous Hf₈₉La₁₁ oxynitride with 5% N", "family": "amorphous high-κ oxides", "design": {"base": "Hf", "second": "La", "second_percent": 11, "third": null, "third_percent": 0, "fourth": null, "fourth_percent": 0, "nitrogen": 5}, "nominal_atomic_percent": {"Hf": 30.72, "La": 3.8, "N": 3.27, "O": 62.21}, "method": "The learned potential PET-MAD-S 1.6 cooled 6 melts of about 100 atoms (starting temperature 4400 to 4500 K) at 97 to 99 K/ps, with its pressure corrected to DFT's, to 45% of their starting temperature, and then to 300 K in a few ps. r²SCAN+rVV10 then relaxed each glass's atoms and volume at 0 K. Springs kept the hot anions from pairing. So fast a quench leaves more disorder than a real glass has, and the composition may really crystallise or unmix. VASP then calculated the cells in r²SCAN+rVV10 at one k-point, without spin. A learned potential proposes how the ions follow a strain or a field, and directions in which it slides are pinned. That can leave one cell's modulus a fifth too high. The moduli are Voigt's averages, an upper bound. Neighbours are counted within 1.32 times the cation's usual distance to its three nearest anions, and their means are over the cations. The mean bond length averages each kind of bond's median. The formation energy is from the elements' crystals and molecules, with no correction. The electrons' responses are plain r²SCAN's. The spectrum is of independent electrons on a finer mesh, with the empty bands raised by HSE06's shift. Tauc's line is fitted where α is 30,000 to 200,000 per cm, and no gap is given where it ends well below the cells' lowest transitions. The index is at 633 nm, from ε∞ in a finite field, with that spectrum's dispersion.", "check_against_measurements": {"summary": "Against measurements on dense films and bulk glasses of oxides and oxynitrides, this method's mean error, and its root-mean-square error in a change, were: density 1% low and 5% (45 cases); Young's modulus 18% low and 21% (29 cases); index 1% high and 3% (34 cases); dielectric constant κ 3% low and 37% (76 cases); Tauc gap 13% low and 23% (31 cases, and 1 with no value). Over amorphous materials of all sorts, they were 1% high and 2% for 50 bond lengths, and 1% high and 13% for 53 coordination numbers. No formation energy or thermal conductivity was compared.", "properties": {"density": {"bar": "met", "least_change_taken_as_resolved": "12%"}, "Young's modulus": {"bar": "missed, with an error in a change of 21% (23% among films), against a bar of 11% and 64% for predicting no change", "least_change_taken_as_resolved": "26%"}, "refractive index": {"bar": "missed, with an error in a change of 4.1% among films, against a bar of 3.5% and 19% for predicting no change", "least_change_taken_as_resolved": "7%"}, "dielectric constant κ": {"bar": "missed, with an error in a change of 37% (45% among films), against a bar of 15% and 90% for predicting no change", "least_change_taken_as_resolved": "57%"}, "Tauc gap": {"bar": "missed, with an error in a change of 23%, against a bar of 9% and 39% for predicting no change", "least_change_taken_as_resolved": "26%"}, "mean bond length": {"bar": "missed, with an error in a change of 2.7% among films, against a bar of 2% and 22% for predicting no change", "least_change_taken_as_resolved": "4%"}, "mean coordination number": {"bar": "missed, with an error in a change of 13% (15% among films), against a bar of 10% and 69% for predicting no change", "least_change_taken_as_resolved": "17%"}}}, "density_g_per_cm3": {"mean": 9.17, "standard_error": 0.086, "cells": 6}, "youngs_modulus_gpa": {"mean": 144.602, "standard_error": 5.158, "cells": 6}, "refractive_index": {"mean": 2.122, "standard_error": 0.014, "cells": 4}, "static_dielectric_constant": {"mean": 21.278, "standard_error": 1.715, "cells": 4}, "tauc_gap_ev": {"mean": 4.716, "standard_error": 0.148, "cells": 4}, "mean_coordination": {"mean": 6.44, "standard_error": 0.064, "cells": 6}, "mean_bond_length_angstrom": {"mean": 2.16, "standard_error": 0.005, "cells": 6}, "formation_energy_ev_per_atom": {"mean": -3.631, "standard_error": 0.012, "cells": 6}, "neighbours": {"Hf": {"N": {"number": 0.389, "median_distance_angstrom": 2.129}, "O": {"number": 5.892, "median_distance_angstrom": 2.107}}, "La": {"N": {"number": 0.409, "median_distance_angstrom": 2.61}, "O": {"number": 7.364, "median_distance_angstrom": 2.51}}, "N": {"Hf": {"number": 3.6, "median_distance_angstrom": 2.129}, "La": {"number": 0.45, "median_distance_angstrom": 2.61}}, "O": {"Hf": {"number": 2.922, "median_distance_angstrom": 2.107}, "La": {"number": 0.434, "median_distance_angstrom": 2.51}}}, "spectrum": {"note": "Near and below the gap it includes the defect states that so fast a quench leaves.", "photon_energy_ev": [3.7, 4.2, 4.7, 5.2, 5.7, 6.2, 6.7, 7.2, 7.7], "epsilon_2": [0.0, 0.0, 0.039, 0.255, 0.823, 1.72, 2.937, 4.236, 5.039]}, "notes_on_the_results": {"remarks": ["HSE06's highest filled and lowest empty levels at Γ, which may be a defect's, lie 5.05, 4.81, 4.55, 4.91 eV apart in the cells. It puts the six levels on each side of the gap 1.00 eV further apart, on average, than r²SCAN does.", "Tauc's line is fitted to the cells' mean r²SCAN spectrum of independent electrons, raised by that much, where α is 30,000 to 200,000 cm⁻¹. α first reaches 10,000 cm⁻¹ at 4.95 eV and 100,000 cm⁻¹ at 5.80 eV.", "The cells' own indices are 2.127, 2.104, 2.159, 2.098, and those cells' mean density is 9.131 g/cm³."]}, "run_times": ["melt and quench on the learned potential PET-MAD-S 1.6 (with VASP's single points, to correct its pressure), 6 runs (99 to 101 atoms): 6,794 to 8,739 s each on 4 vCPUs (AMD EPYC).", "r²SCAN+rVV10 relaxation in VASP, 6 runs (99 to 101 atoms): 507 to 7,673 s each on 16 vCPUs (AMD EPYC).", "r²SCAN response to a field in VASP, 4 runs (99 to 101 atoms): 1,934 to 3,340 s each on 16 vCPUs (AMD EPYC).", "r²SCAN+rVV10 force constants in VASP, 4 runs (99 to 101 atoms): 767 to 1,514 s each on 16 vCPUs (AMD EPYC, Intel Xeon).", "r²SCAN+rVV10 elastic constants in VASP, 6 runs (99 to 101 atoms): 1,106 to 1,808 s each on 16 vCPUs (AMD EPYC, Intel Xeon).", "HSE06 levels in VASP, 4 runs (99 to 101 atoms): 192 to 470 s each on 16 vCPUs (AMD EPYC).", "r²SCAN optical spectrum in VASP, 4 runs (99 to 101 atoms): 657 to 1,024 s each on 16 vCPUs (AMD EPYC, Intel Xeon)."]}